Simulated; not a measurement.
{"formula": "C9H14N2O2S", "space_group": "P-1", "property": "band gap", "method": {"name": "HSE06, without phonons or spin–orbit coupling, but for the values that name the coupling", "program": "dft", "known_error": ""}, "notes": ["Coordinates of k are in the reciprocal axes of the conventional cell."], "values": {"band_gap_eV": 3.59, "gap_type": "indirect", "valence_top_at": "zone-boundary point k = (0.5, 0.5, 0)", "conduction_bottom_at": "zone-boundary point k = (0.5, 0, 0.5)", "least_direct_gap_eV": 3.67, "least_direct_gap_at": "zone-boundary point k = (0.5, 0, 0.5)", "band_gap_with_spin_orbit_eV": 3.59}, "structure": {"cell": {"a": 7.228, "b": 7.491, "c": 10.176, "alpha": 87.11, "beta": 70.86, "gamma": 72.56}, "sites": [["C", "2i", 0.0572, 0.2837, 0.3964], ["C", "2i", 0.1028, 0.1019, 0.8418], ["C", "2i", 0.1401, 0.7219, 0.5663], ["C", "2i", 0.1699, 0.6055, 0.7881], ["C", "2i", 0.1685, 0.3198, 0.2486], ["C", "2i", 0.1808, 0.2497, 0.4874], ["C", "2i", 0.2274, 0.1468, 0.7011], ["C", "2i", 0.2662, 0.7711, 0.4296], ["C", "2i", 0.3252, 0.1425, 0.1658], ["H", "2i", 0.0326, 0.7802, 0.1096], ["H", "2i", 0.0532, 0.9799, 0.8349], ["H", "2i", 0.0811, 0.4541, 0.0818], ["H", "2i", 0.1781, 0.8941, 0.3914], ["H", "2i", 0.1968, 0.0699, 0.9098], ["H", "2i", 0.2509, 0.0371, 0.1604], ["H", "2i", 0.2509, 0.4206, 0.2493], ["H", "2i", 0.2851, 0.2632, 0.7089], ["H", "2i", 0.3179, 0.6569, 0.3508], ["H", "2i", 0.3582, 0.027, 0.6481], ["H", "2i", 0.3903, 0.6825, 0.6337], ["H", "2i", 0.4019, 0.1765, 0.0602], ["H", "2i", 0.4017, 0.7957, 0.4402], ["H", "2i", 0.4414, 0.0843, 0.2154], ["O", "2i", 0.0953, 0.198, 0.6156], ["O", "2i", 0.3554, 0.2646, 0.4494], ["N", "2i", 0.0201, 0.4048, 0.1768], ["N", "2i", 0.2436, 0.6762, 0.6615], ["S", "2i", 0.3225, 0.5313, 0.8869]], "relaxed_in": "r²SCAN+rVV10", "starting_structure": "a measured one from the Crystallography Open Database"}, "ground_state": {"method": "r²SCAN+rVV10", "program": "dft", "energy_above_hull_meV_per_atom": 143, "band_gap_eV": 2.81, "magnetic_order": "none"}, "notes_on_the_results": {"notes": ["Spin–orbit coupling doesn't change the gap in r²SCAN on this structure, and so is taken not to change HSE06's.", "The remaining notes are on the crystal's structure and ground state.", "Its volume ends 5% smaller than in the measured structure from which it began. The calculation leaves out thermal and zero-point expansion."]}, "run_times": {"this_property": ["HSE06 single point with band energies (56 atoms, 18 k-points, bands at 7 k-points): 37 s on 16 vCPUs (Intel Xeon).", "r²SCAN single point, 2 runs (56 atoms): 5 s (18 k-points) and 12 s (80 k-points) on 16 vCPUs (AMD EPYC).", "r²SCAN single point with band energies, 3 runs (56 atoms, 18 k-points): from 10 s (bands at 15 k-points) to 21 s (bands at 94 k-points) on 16 vCPUs, summing to 42 s.", "r²SCAN+SOC single point with band energies (56 atoms, 18 k-points, with a search for the band edges over many further k-points): 15 s on 16 vCPUs (AMD EPYC).", "Together these used 30 vCPU-minutes.", "Of these, the runs added for a study of the band edges with spin–orbit coupling (methods run: r²SCAN, r²SCAN+SOC) used 20 vCPU-minutes.", "A calculation may also rest on runs that weren't added for it."]}}